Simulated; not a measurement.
{"formula": "NaYCoCl6", "space_group": "P-31c", "property": "refractive index and optical absorption", "method": {"name": "r²SCAN+U+rVV10 by independent particles, moved to HSE06's gap, without excitons, local fields, phonons or spin–orbit coupling", "program": "dft", "known_error": "We have no test on magnets, and in our tests on 54 other crystals with direct gaps over 1.2 eV, it missed the refractive index measured below the gap by 3% on average."}, "notes": ["In a magnet one shift for all transitions is crude, and those within an ion's own shell, which colour many such crystals, are missing.", "The onsets share the error of HSE06's gap. In our tests on 44 magnetic insulators of 3d metals, HSE06 missed the measured gap, mostly an edge of absorption, by 0.7 eV on average, and was usually too wide.", "The remaining notes are on the crystal's structure and ground state.", "In our tests on five chlorides and bromides, the gap in r²SCAN with a U was up to 1.5 eV too narrow.", "r²SCAN+U+rVV10 can choose the wrong magnetic order, or give one to a crystal that really has none."], "caution": "The crystal's structure or ground state is in some doubt; see the notes after the results.", "values": {"refractive_index_at_long_wavelengths": 1.75, "electronic_permittivity": 3.07, "refractive_index_at_589_nm": 1.78, "refractive_index_at_589_nm_by_polarisation": {"across c": 1.79, "along c": 1.76}, "birefringence_at_long_wavelengths": 0.03, "birefringence_at_589_nm": 0.032, "abbe_number": 39, "onset_of_direct_absorption_at_1_per_μm_eV": 4.58, "onset_above_band_gap_eV": 0.04, "onset_of_direct_absorption_at_10_per_μm_eV": 5.58, "direct_absorption_at_589_nm_per_μm": 0, "efficiency_of_an_ideal_solar_cell_0.5_μm_thick_by_direct_absorption_percent": 0.0}, "structure": {"cell": {"a": 6.522, "c": 11.986}, "sites": [["Na", "2b", 0, 0, 0], ["Y", "2c", "1/3", "2/3", 0.25], ["Co", "2d", "2/3", "1/3", 0.25], ["Cl", "12i", 0.0206, 0.3626, 0.6315]], "relaxed_in": "r²SCAN+U+rVV10 (U = 2.3 eV on Co)", "starting_structure": "a calculated one from the Alexandria database"}, "ground_state": {"method": "r²SCAN+U+rVV10", "program": "dft", "energy_above_hull_meV_per_atom": 14, "magnetic_order": "antiferromagnetic", "kind_of_order_is_decided_in_this_method": false}, "notes_on_the_results": {"notes": ["Every transition is moved up by 1.04 eV, which makes the least direct gap 4.56 eV, as in HSE06. That is also its band gap, to within 0.02 eV.", "The transition across r²SCAN+U+rVV10's least direct gap, at K, is weak: its Kane energy 2|p|²/m is 0.02 eV, as a mean over polarisations (0.02 across c and 0.00 along c). The first transition at that point whose mean Kane energy is 1 eV or more lies 2.42 eV higher.", "The polarisations' onsets lie close together: their spread, from where one reaches 1 per μm to where all do, is 0.05 eV.", "Up to 12 eV, the mean ε₂, smoothed by 0.1 eV, has peaks of 0.64 at 5.7 eV, 2.7 at 7.5 eV, 5.6 at 9.6 eV and 3.9 at 11.7 eV.", "The remaining notes are on the crystal's structure and ground state.", "The magnetic order is undecided, since the lowest states are too close to rank with confidence."]}, "run_times": {"this_property": ["HSE06 single point with band energies (18 atoms, 18 k-points, bands at 3 k-points, spin-polarised): 73 s on 16 vCPUs (Intel Xeon).", "r²SCAN+U+rVV10 single point with independent-particle optics (18 atoms, 144 k-points, 180 bands, k·p interpolation between the k-points, spin-polarised): 2.1 min on 16 vCPUs (Intel Xeon).", "r²SCAN+U+rVV10 single point with independent-particle optics (18 atoms, 144 k-points, 1 k-point for the optics, 61 empty bands, spin-polarised): 88 s on 16 vCPUs (Intel Xeon).", "Together these used 77 vCPU-minutes."]}}